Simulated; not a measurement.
{"material": "amorphous SiO₂/largely crystalline HfO₂ with an oxide layer of 75% Ti and 25% Pr", "family": "dipole layers between amorphous silica and largely crystalline hafnia", "design": {"dopant": "Ti", "codopant": "Pr", "share": 25}, "added_cations_1e14_per_cm2": {"Pr": 1.81, "Ti": 5.44}, "method": "Learned potentials made this structure. NEP89 quenched the two films, and PET-MAD relaxed them, and then, with every mass set to 25 u, melted the middle of the stack at 5000 K, held it at 3200 K for 4.5 ps, cooled it to 1400 K in 9 ps and then to 100 K, and relaxed it. r²SCAN in our DFT code at 500 eV (PAW, Γ point, dipole correction) then relaxed it for up to 12 steps, towards 0.12 eV/Å. Atoms tagged 0 stayed where the potentials put them, and those tagged 2 moved as one body. The undoped stacks' and crystalline oxides' values were calculated beforehand in our DFT code, with the same PAW files. A threshold shift is the vacuum step of a blank, which is the same stack with a layer of HfO₂, less this stack's. The learned potential is poor for open 4f shells, so it melted La in place of Pr, and only the DFT relaxation tells the two apart. There Pr is trivalent, with its 4f electrons held in the core, so their levels are left out of the gap.", "check_against_measurements": "This method missed its check: for six elements, differences between mean shifts were 0.32 V off, where 0.25 was allowed and predicting no change gives 0.44. That supports a large change's direction, and not its size. The other quantities are unchecked. No measured shift was compared for Pr. Measured with Ti alone, in other stacks: about +0.25 V for 1 nm of its oxide (Maeng et al., Applied Physics Letters 96, 082905, 2010).", "limits": "There is no silicon channel, gate metal or fixed charge, and the layer was put at the interface by hand. The potentials have no explicit long-range electrostatics. PET-MAD's energies favour large dipoles more than r²SCAN's do, so it probably exaggerates differences between layers. The slab's free faces can set its gap. The melt's height is fixed by an assumed volume for each oxide, which the added thickness mostly repeats.", "note": "This is one small glass. Its step scatters from glass to glass by 0.6 to 1.2 V, depending on the layer, so only the mean of many is a prediction. A state's shares are as our DFT code divides it among the atoms, and another division would give other shares.", "caution": "Some of these results are doubtful; see the notes after them.", "zero_of_the_shifts": "The blank only adds HfO₂ to HfO₂, which should shift nothing, yet its vacuum step lies 0.26 ± 0.05 V from that of the stack with no layer, for an unknown cause. So the zero of these shifts is unsure by about that much, and those from the blank were mostly more negative than the measured ones. This layer's mean shift is negative from the blank and positive from the stack with no layer, so the calculation doesn't show which way it moves a threshold.", "threshold_shift_of_all_cells_V": {"mean": -0.144, "standard_error": 0.068, "cells": 127, "mean_from_the_stack_with_no_layer": 0.122}, "r2SCAN": {"vacuum_step_hafnia_less_silica_eV": -1.407, "slab_gap_eV": 3.226, "highest_filled_state_shares": {"Si": 0.0, "O": 0.95, "Hf": 0.05, "Pr": 0.0, "Ti": 0.0}, "lowest_empty_state_shares": {"Si": 0.01, "O": 0.22, "Hf": 0.02, "Pr": 0.01, "Ti": 0.75}, "threshold_shift_V": -0.372, "largest_force_left_eV_per_angstrom": 0.192, "dopants": {"Pr": {"effective_coordination_number": 5.65, "oxygen_bond_angstrom": 2.437, "share_of_its_oxygens_on_Si": 0.36, "share_of_its_oxygens_on_Hf": 0.64}, "Ti": {"effective_coordination_number": 4.74, "oxygen_bond_angstrom": 1.894, "share_of_its_oxygens_on_Si": 0.35, "share_of_its_oxygens_on_Hf": 0.62}}, "Si_O_Si_bridges": 42, "oxygens_on_one_Si": 12, "O_O_bonds": 0}, "structure_from_the_learned_potentials": {"cell_angstrom": [10.5, 10.5, 29.0], "elements": "Si O O Si O O O O O O O O O O Si O O O O Si O Si O Si O O O Si O O Si O Si Si O O O O O Si O O Si Si Si Si Si O O O O O O Si Si O O O Si Si Si Si O O O O O O Si Si O O O O O Hf O O Hf Hf O O O Hf Hf O Hf O Hf O O Hf O O O O O O O O O O Hf Hf O Hf O Hf Hf Hf O O Hf O O O O O O O O Hf O O O O O O Hf O O Hf O Hf Hf O Hf O Hf Hf Hf O O O O O O Pr Ti O O O Ti O Ti Ti Pr O Ti Ti O O O O O O O", "tags": "01100000110010110111111101010010011001101110101111100110110000110000011012222112121222122211122222122121112111112111221112112121122211112221212211111111111111111111111", "positions_angstrom": [[5.218, 5.362, 8.052], [2.635, 7.825, 11.979], [8.114, 3.853, 9.261], [4.324, 3.213, 6.163], [1.137, 1.319, 5.979], [6.629, 0.207, 6.181], [0.399, 10.289, 8.133], [4.559, 6.758, 7.493], [3.443, 5.092, 11.548], [2.413, 1.516, 10.032], [2.836, 3.386, 5.521], [2.194, 7.564, 6.709], [0.912, 8.412, 10.045], [7.838, 1.337, 8.299], [1.358, 2.617, 9.403], [7.74, 6.678, 9.222], [4.456, 1.588, 6.292], [8.858, 9.095, 9.524], [9.826, 3.58, 11.945], [2.078, 3.733, 14.938], [5.252, 5.423, 9.651], [4.745, 9.528, 9.369], [4.211, 10.172, 10.739], [8.915, 2.293, 12.31], [0.028, 6.51, 5.56], [9.901, 1.167, 12.907], [10.154, 7.907, 7.714], [1.35, 8.682, 11.565], [5.563, 3.87, 5.287], [4.366, 4.037, 7.586], [1.989, 4.516, 11.902], [4.326, 9.26, 6.34], [7.028, 4.199, 5.989], [8.717, 5.371, 9.025], [8.6, 5.677, 12.841], [3.38, 8.829, 8.705], [7.637, 2.713, 6.197], [6.079, 8.627, 9.554], [7.816, 2.885, 13.374], [1.472, 2.885, 6.258], [5.106, 6.966, 11.89], [7.629, 8.192, 11.607], [9.822, 5.196, 11.839], [0.607, 7.782, 6.391], [3.944, 7.57, 12.872], [0.201, 0.11, 6.512], [7.593, 8.14, 9.996], [6.03, 4.536, 11.984], [2.136, 3.711, 13.302], [1.628, 2.258, 15.426], [5.52, 7.76, 19.388], [1.792, 2.91, 7.849], [9.182, 0.542, 6.2], [4.961, 5.478, 11.225], [8.614, 2.294, 9.408], [9.522, 5.233, 7.61], [8.224, 1.789, 10.913], [1.564, 3.806, 10.493], [10.381, 8.952, 8.946], [7.81, 1.194, 6.697], [5.103, 0.162, 6.733], [3.623, 8.076, 7.279], [9.704, 5.634, 10.293], [10.26, 2.247, 9.314], [5.194, 0.178, 8.341], [0.514, 9.245, 5.676], [6.644, 5.122, 7.284], [0.252, 3.848, 5.784], [9.777, 5.136, 6.023], [3.024, 0.652, 11.261], [3.71, 6.626, 14.139], [8.309, 4.967, 5.301], [7.058, 2.459, 16.315], [5.388, 8.292, 21.888], [5.389, 5.573, 21.704], [1.891, 6.828, 23.286], [1.89, 5.574, 21.704], [5.271, 4.495, 17.947], [8.941, 5.44, 19.446], [5.386, 1.572, 23.277], [7.084, 9.647, 20.003], [3.636, 0.279, 23.642], [3.622, 9.608, 19.964], [7.137, 9.41, 22.174], [0.138, 4.165, 22.192], [1.885, 3.047, 21.895], [3.852, 8.285, 18.158], [7.135, 2.72, 23.711], [8.885, 1.572, 23.28], [8.888, 3.051, 21.899], [7.156, 1.706, 19.585], [3.616, 3.035, 18.402], [5.494, 9.817, 17.934], [7.137, 7.974, 23.708], [1.881, 0.324, 21.691], [8.892, 5.579, 21.71], [8.885, 0.325, 21.691], [1.89, 8.294, 21.888], [0.239, 9.663, 20.083], [0.136, 2.719, 23.713], [5.386, 0.322, 21.69], [1.807, 10.145, 14.501], [3.638, 4.162, 22.184], [1.874, 0.335, 19.485], [0.102, 4.421, 20.151], [5.391, 5.803, 19.58], [3.64, 7.976, 23.706], [1.815, 5.439, 19.579], [6.916, 3.15, 18.166], [6.4, 0.582, 16.417], [1.97, 4.183, 18.069], [0.926, 4.788, 15.544], [5.389, 6.826, 23.287], [0.26, 6.272, 18.43], [3.694, 4.355, 20.049], [3.607, 1.668, 19.89], [7.135, 0.278, 23.647], [3.641, 5.531, 23.659], [10.42, 7.676, 16.099], [8.744, 4.061, 18.042], [7.333, 8.983, 16.348], [3.639, 9.411, 22.17], [7.069, 4.506, 20.033], [4.111, 0.506, 15.702], [7.139, 5.531, 23.664], [3.333, 6.747, 19.344], [8.889, 8.297, 21.896], [0.03, 1.486, 19.248], [8.936, 0.186, 19.51], [5.388, 3.046, 21.892], [0.146, 5.532, 23.667], [1.885, 1.572, 23.279], [2.687, 6.861, 16.761], [5.383, 0.537, 19.614], [4.526, 5.868, 15.76], [0.27, 0.314, 16.533], [0.14, 9.413, 22.172], [0.133, 0.278, 23.647], [8.891, 6.829, 23.292], [9.37, 9.358, 16.582], [7.138, 4.165, 22.189], [8.867, 8.797, 18.484], [3.636, 2.72, 23.708], [0.143, 7.975, 23.706], [3.703, 1.253, 12.618], [5.208, 7.331, 16.92], [2.369, 9.645, 17.672], [0.045, 2.665, 17.303], [6.99, 8.38, 18.307], [4.648, 8.93, 13.442], [0.112, 8.617, 12.591], [3.504, 4.115, 15.646], [2.1, 0.421, 16.2], [6.269, 0.245, 14.349], [7.163, 4.596, 13.384], [0.964, 6.354, 16.641], [7.273, 8.422, 13.725], [0.838, 5.641, 12.23], [4.476, 0.2, 13.964], [0.174, 10.165, 13.61], [7.48, 6.595, 18.618], [5.23, 1.815, 17.904], [1.732, 10.268, 11.75], [2.248, 1.617, 17.796], [9.173, 9.633, 14.522], [6.289, 5.492, 14.71], [8.328, 0.583, 17.503]]}, "structure_after_r2SCAN": {"cell_angstrom": [10.5, 10.5, 29.0], "elements": "Si O O Si O O O O O O O O O O Si O O O O Si O Si O Si O O O Si O O Si O Si Si O O O O O Si O O Si Si Si Si Si O O O O O O Si Si O O O Si Si Si Si O O O O O O Si Si O O O O O Hf O O Hf Hf O O O Hf Hf O Hf O Hf O O Hf O O O O O O O O O O Hf Hf O Hf O Hf Hf Hf O O Hf O O O O O O O O Hf O O O O O O Hf O O Hf O Hf Hf O Hf O Hf Hf Hf O O O O O O Pr Ti O O O Ti O Ti Ti Pr O Ti Ti O O O O O O O", "tags": "01100000110010110111111101010010011001101110101111100110110000110000011012222112121222122211122222122121112111112111221112112121122211112221212211111111111111111111111", "positions_angstrom": [[5.218, 5.362, 8.052], [2.573, 7.688, 11.868], [8.095, 3.828, 9.244], [4.324, 3.213, 6.163], [1.137, 1.319, 5.979], [6.629, 0.207, 6.181], [0.399, 10.289, 8.133], [4.559, 6.758, 7.493], [3.401, 5.027, 11.449], [2.445, 1.553, 9.958], [2.836, 3.386, 5.521], [2.194, 7.564, 6.709], [0.82, 8.295, 10.053], [7.838, 1.337, 8.299], [1.329, 2.603, 9.369], [7.76, 6.673, 9.12], [4.456, 1.588, 6.292], [8.839, 9.117, 9.475], [9.819, 3.473, 11.962], [1.841, 3.491, 14.754], [5.287, 5.426, 9.649], [4.766, 9.51, 9.35], [4.272, 10.18, 10.724], [8.892, 2.19, 12.292], [0.028, 6.51, 5.56], [9.839, 1.031, 12.906], [10.154, 7.907, 7.714], [1.32, 8.635, 11.542], [5.563, 3.87, 5.287], [4.366, 4.037, 7.586], [1.939, 4.47, 11.826], [4.326, 9.26, 6.34], [7.028, 4.199, 5.989], [8.702, 5.345, 9.013], [8.511, 5.51, 12.858], [3.38, 8.829, 8.705], [7.637, 2.713, 6.197], [6.08, 8.59, 9.507], [7.792, 2.737, 13.373], [1.472, 2.885, 6.258], [5.073, 6.82, 11.98], [7.646, 8.043, 11.508], [9.765, 5.096, 11.863], [0.607, 7.782, 6.391], [3.764, 7.32, 12.865], [0.201, 0.11, 6.512], [7.609, 8.11, 9.921], [5.972, 4.36, 11.934], [2.116, 3.571, 13.155], [1.303, 2.011, 15.101], [5.189, 7.557, 19.104], [1.792, 2.91, 7.849], [9.182, 0.542, 6.2], [4.944, 5.37, 11.21], [8.603, 2.277, 9.399], [9.522, 5.233, 7.61], [8.211, 1.73, 10.888], [1.478, 3.82, 10.416], [10.381, 8.952, 8.946], [7.81, 1.194, 6.697], [5.103, 0.162, 6.733], [3.623, 8.076, 7.279], [9.624, 5.572, 10.334], [10.242, 2.212, 9.288], [5.194, 0.178, 8.341], [0.514, 9.245, 5.676], [6.644, 5.122, 7.284], [0.252, 3.848, 5.784], [9.777, 5.136, 6.023], [3.009, 0.621, 11.142], [3.471, 6.264, 14.025], [8.309, 4.967, 5.301], [6.916, 2.218, 16.098], [5.07, 8.055, 21.557], [5.071, 5.336, 21.372], [1.573, 6.591, 22.954], [1.572, 5.337, 21.372], [4.959, 4.365, 17.584], [8.681, 5.227, 19.111], [5.068, 1.335, 22.946], [6.769, 9.414, 19.675], [3.318, 0.042, 23.31], [3.32, 9.394, 19.641], [6.819, 9.173, 21.843], [-0.18, 3.928, 21.86], [1.567, 2.81, 21.564], [3.515, 8.056, 17.906], [6.816, 2.483, 23.38], [8.566, 1.335, 22.948], [8.569, 2.814, 21.567], [6.911, 1.43, 19.185], [3.245, 2.872, 17.985], [5.191, 9.635, 17.632], [6.818, 7.737, 23.376], [1.563, 0.087, 21.359], [8.573, 5.342, 21.378], [8.566, 0.088, 21.359], [1.571, 8.057, 21.556], [-0.064, 9.416, 19.751], [-0.183, 2.482, 23.382], [5.068, 0.084, 21.358], [2.039, 10.026, 14.192], [3.319, 3.925, 21.853], [1.554, 0.151, 19.169], [-0.209, 4.202, 19.842], [5.079, 5.596, 19.28], [3.321, 7.739, 23.375], [1.488, 5.226, 19.263], [6.627, 2.979, 17.91], [6.144, 0.39, 16.14], [1.557, 3.985, 17.75], [0.641, 4.523, 15.254], [5.07, 6.589, 22.955], [-0.081, 6.102, 18.178], [3.381, 4.119, 19.678], [3.249, 1.451, 19.497], [6.816, 0.041, 23.315], [3.323, 5.294, 23.327], [10.142, 7.382, 15.796], [8.499, 3.831, 17.729], [7.027, 8.757, 16.088], [3.32, 9.174, 21.839], [6.745, 4.248, 19.702], [3.9, 0.497, 15.608], [6.82, 5.294, 23.333], [3.027, 6.544, 19.117], [8.57, 8.06, 21.565], [-0.275, 1.219, 18.863], [8.647, -0.093, 19.182], [5.07, 2.81, 21.561], [-0.172, 5.295, 23.336], [1.566, 1.335, 22.947], [2.353, 6.609, 16.59], [5.048, 0.346, 19.289], [4.343, 5.537, 15.66], [0.065, -0.113, 15.753], [-0.179, 9.176, 21.841], [-0.185, 0.041, 23.316], [8.572, 6.592, 22.961], [9.066, 9.036, 16.265], [6.819, 3.928, 21.858], [8.539, 8.518, 18.179], [3.317, 2.483, 23.376], [-0.176, 7.738, 23.374], [3.579, 1.215, 12.55], [4.896, 7.134, 16.668], [2.055, 9.458, 17.373], [-0.438, 2.247, 16.824], [6.648, 8.129, 18.018], [4.387, 8.669, 13.516], [0.181, 8.59, 12.67], [3.216, 3.77, 15.626], [1.994, 0.226, 15.93], [5.919, 0.044, 14.166], [7.083, 4.422, 13.355], [0.666, 6.057, 16.381], [6.867, 8.323, 13.525], [0.783, 5.56, 12.237], [4.033, -0.006, 13.849], [-0.003, 10.068, 13.748], [7.111, 6.333, 18.339], [4.953, 1.699, 17.644], [1.743, 10.195, 11.506], [1.853, 1.423, 17.452], [8.829, 9.394, 14.252], [6.105, 5.214, 14.678], [8.29, 0.336, 17.123]]}, "notes_on_the_results": {"known_limit": "Where our DFT code holds a lanthanide's 4f shell in the core, it uses pslibrary's PAW files with an added f projector. That projector was set by agreement with VASP, so a repeat in VASP isn't wholly independent. "}, "run_times": ["melt and quench of 2 cells with the learned potential PET-MAD, 64 runs (167 atoms): 2,218 to 6,392 s each on 4 vCPUs (AMD EPYC, Intel Xeon).", "r²SCAN relaxation in our DFT code, 128 runs (167 atoms): 130 to 1,013 s each on 16 vCPUs (AMD EPYC, Intel Xeon).", "HSE06 single point in our DFT code, 4 runs (167 atoms): 500 to 757 s each on 16 vCPUs (AMD EPYC)."]}